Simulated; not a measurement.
{"formula": "Rb", "space_group": "Im-3m", "property": "relaxed structure and ground state", "method": {"name": "vdW-DF-cx", "program": "VASP 6.6.1", "in_general": "The crystal is relaxed with density functional theory in VASP, a plane-wave PAW code, using vdW-DF-cx, a nonlocal van der Waals functional, with spin. DFT starts from a learned potential's guess (PET-MAD or PET-OMat) where that lies near the starting structure, and from the starting structure too where the guess goes far. A few collinear magnetic orders are tried wherever a moment survives, and the relaxation keeps the starting symmetry unless such an order lowers it. All this is at 0 K, for perfectly ordered crystals, without zero-point energy, spin–orbit coupling or a Hubbard U. VASP gives the energies, forces and stresses, and our own optimiser moves the atoms and the cell, with the stress corrected for the finite cutoff."}, "values": {"volume_Å3_per_atom": 88.95, "density_g_per_cm3": 1.6, "formation_energy_eV_per_atom": 0.0, "band_gap_eV": 0.0, "magnetic_order": "none"}, "structure": {"cell": {"a": 5.624}, "sites": [["Rb", "2a", 0, 0, 0]], "relaxed_in": "vdW-DF-cx", "starting_structure": "a measured one from the Crystallography Open Database", "before_relaxation": {"space_group": "Im-3m", "cell": {"a": 5.609}, "sites": [["Rb", "2a", 0, 0, 0]]}}, "measured": ["Measured at 77 K: a = 5.609 Å (Kelly and Pearson, Canadian Journal of Physics, 1955; COD 9012877). The relaxed volume is 0.8% larger."], "notes_on_the_results": {"notes": ["Relaxed Rb: space group Im-3m, 1 atom in the primitive cell, 88.95 Å³ per atom, 1.60 g/cm³", "Neighbours: Rb has 8 Rb at 4.87 Å [cube].", "Formation energy: 0.000 eV per atom, from bcc Rb (space group Im-3m).", "Magnetism: no moments. Weak ones appear on a coarse mesh of k-points, but not on the finest.", "Band gap (vdW-DF-cx): none, so it is a metal. The density of states at the Fermi level, averaged over about 0.1 eV, is 0.90 per eV per atom."]}, "run_times": {"this_calculation": ["VASP, vdW-DF-cx single point, 3 runs (1 atom, light settings): from 11 s (8×8×8 k-mesh) to 29 s (8×8×8 k-mesh, spin-polarised) on 16 vCPUs, summing to 53 s.", "The learned potential PET-OMat, finite-difference Hessian to precondition DFT's relaxation, 3 runs (1 atom): 9 to 10 s each on 4 vCPUs (Intel Xeon), summing to 29 s.", "VASP, vdW-DF-cx relaxation, 3 runs (1 atom, spin-polarised): from 69 s (8×8×8 k-mesh, 3 steps) to 2.9 min (11×11×11 k-mesh, 3 steps) on 16 vCPUs (AMD EPYC), summing to 5.6 min.", "VASP, vdW-DF-cx single point with band energies (1 atom, 8×8×8 k-mesh, bands at 68 k-points): 20 s on 16 vCPUs (AMD EPYC).", "Together these used 1.9 vCPU-hours."]}}